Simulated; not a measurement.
{"material": "amorphous Zn₀.₆Ti₀.₄O₁.₄ on 4H-SiC", "family": "amorphous insulators on GaN and silicon carbide", "design": {"channel": "4H-SiC", "host": "Zn", "guest": "Ti", "share": 0.4, "nitrogen": 0}, "what": "one cell of amorphous Zn₀.₆Ti₀.₄O₁.₄", "formula": "Ti20Zn30O70", "method": "Quenched from the melt with the learned potential PET-MAD, which also gave the vibrations, and relaxed with its cell in r²SCAN (our DFT code). The gap with vibrations is from one snapshot, so its difference from the gap at rest is noisy. A gap is at Γ. It passes over one filled level for every 20 anions, and up to as many empty ones that are spread over fewer than ten atoms. The optical permittivity is from r²SCAN in VASP.", "check_against_measurements": {"summary": "Barriers for holes were compared with 18 photoemission values from three groups, mostly of simple oxides on GaN. A change of insulator within one group's values was 0.63 eV off, against 1.03 eV for predicting no change, but among the metal oxides alone it was hardly better than predicting no change. Barriers for electrons failed the same check (1.6 eV off, no better than no change), and oxynitrides, the interface's own dipole and the other properties are unchecked.", "properties": {"barrier for holes": {"bar": "missed, with an error in a change of 0.63 eV, where 0.5 was allowed and predicting no change gives 1.03", "least_change_taken_as_resolved": "0.65 eV"}}, "failed": {"barrier for electrons": "an error in a change of 1.63 eV, against a bar of 0.50 and 1.60 for predicting no change"}}, "known_limit": "Against 12 measured cases on GaN and SiC, ten of this method's conduction edges were within about 0.8 eV, as often high as low. MgO's was about 3 eV too low, and that of an oxide of Al and Ti 1.5 eV too high. So a change in the barrier for electrons between insulators was no better than predicting none.", "caveats": ["By our own rule, a cell is partly crystallised if its cations' strongest Bragg peak is over half a perfect crystal's. Glassy ones have 0.15 to 0.4 of it, and some lie between.", "The hybrid's gaps of these glasses can miss those of real films by about 2 eV either way. Silica's is 9.9 eV against a measured 8.9 (Afanas'ev and Stesmans, 2000), and MgO's barriers on GaN are 2.3 eV for holes and 0.1 for electrons, against a measured 1.2 and 2.8 (Supardan and colleagues, 2019)."], "quench_ps": 14.7, "partly_crystallised": false, "density_g_cm3": 4.033, "optical_permittivity_zz": 3.788, "gap_ev": {"r2scan": 3.087, "hse06": 4.345, "dielectric_dependent_pbe0": 5.227, "dielectric_dependent_pbe0_with_vibrations": 5.064}, "cations": {"Ti": {"anions_around": 4.95, "median_bond_angstrom": 1.879}, "Zn": {"anions_around": 3.8, "median_bond_angstrom": 1.961}}, "largest_force_left_ev_angstrom": 0.043, "structure_from_learned_potential": {"lattice_angstrom": [[11.879, 0.0, 0.0], [0.0, 11.879, 0.0], [0.0, 0.0, 11.879]], "sites_fractional": [["Ti", 0.1221, 0.3569, 0.0458], ["O", 0.226, 0.8551, 0.9511], ["Ti", 0.2612, 0.4493, 0.4732], ["O", 0.1004, 0.205, 0.7592], ["O", 0.6321, 0.5986, 0.0984], ["O", 0.1937, 0.3668, 0.9024], ["O", 0.5048, 0.915, 0.8596], ["Zn", 0.7528, 0.959, 0.6156], ["O", 0.735, 0.259, 0.6061], ["Ti", 0.3237, 0.9631, 0.5345], ["O", 0.006, 0.5925, 0.2935], ["Zn", 0.1758, 0.8276, 0.1033], ["O", 0.5624, 0.0755, 0.3194], ["O", 0.9842, 0.9121, 0.9134], ["Zn", 0.502, 0.6653, 0.8817], ["O", 0.7746, 0.5445, 0.7004], ["O", 0.6892, 0.3109, 0.8326], ["O", 0.9875, 0.3491, 0.9443], ["O", 0.4361, 0.6972, 0.0258], ["O", 0.3854, 0.3828, 0.797], ["O", 0.3933, 0.4808, 0.1257], ["O", 0.5409, 0.6805, 0.7236], ["O", 0.7989, 0.2542, 0.338], ["O", 0.1055, 0.9643, 0.7139], ["O", 0.4644, 0.9025, 0.5371], ["Ti", 0.0609, 0.3402, 0.8016], ["Zn", 0.2388, 0.1042, 0.0428], ["O", 0.2194, 0.2525, 0.1027], ["Ti", 0.0832, 0.8561, 0.6147], ["Ti", 0.6379, 0.2134, 0.9827], ["Zn", 0.5889, 0.9845, 0.204], ["Zn", 0.043, 0.9809, 0.2046], ["Zn", 0.8779, 0.9957, 0.8398], ["O", 0.4147, 0.6667, 0.5], ["Zn", 0.7275, 0.4277, 0.5874], ["O", 0.1975, 0.0069, 0.1622], ["Zn", 0.2053, 0.0886, 0.755], ["Zn", 0.1088, 0.8426, 0.8428], ["O", 0.573, 0.447, 0.6619], ["O", 0.1069, 0.2096, 0.326], ["O", 0.5731, 0.5158, 0.8927], ["Ti", 0.6205, 0.9657, 0.9641], ["Ti", 0.4747, 0.5756, 0.608], ["O", 0.2464, 0.4549, 0.3224], ["Zn", 0.3557, 0.9268, 0.9098], ["O", 0.0778, 0.7356, 0.71], ["O", 0.9303, 0.0528, 0.2766], ["O", 0.3355, 0.0363, 0.6713], ["Zn", 0.4976, 0.3164, 0.5752], ["O", 0.8178, 0.4865, 0.9628], ["Ti", 0.7, 0.6773, 0.712], ["O", 0.9883, 0.158, 0.5243], ["O", 0.6037, 0.5028, 0.3119], ["O", 0.8058, 0.439, 0.1916], ["Ti", 0.5492, 0.3928, 0.8183], ["Ti", 0.2685, 0.4843, 0.8079], ["Zn", 0.8112, 0.4241, 0.8103], ["Zn", 0.1554, 0.5687, 0.2462], ["Zn", 0.2409, 0.1208, 0.288], ["Ti", 0.721, 0.3794, 0.2988], ["O", 0.6429, 0.1042, 0.8712], ["O", 0.5094, 0.2899, 0.9537], ["Zn", 0.8979, 0.8405, 0.023], ["Zn", 0.9436, 0.2111, 0.2601], ["Ti", 0.742, 0.6171, 0.9966], ["O", 0.0148, 0.8295, 0.1529], ["O", 0.1802, 0.5705, 0.5193], ["O", 0.241, 0.691, 0.166], ["O", 0.205, 0.3162, 0.5259], ["O", 0.3426, 0.5837, 0.6988], ["O", 0.9924, 0.3187, 0.1476], ["O", 0.9729, 0.8794, 0.5099], ["O", 0.2254, 0.8376, 0.5505], ["O", 0.1668, 0.4882, 0.0996], ["O", 0.407, 0.4435, 0.524], ["O", 0.769, 0.7975, 0.6398], ["O", 0.3068, 0.0948, 0.8985], ["O", 0.37, 0.2283, 0.2771], ["Zn", 0.5489, 0.4697, 0.1558], ["Zn", 0.0619, 0.5828, 0.6401], ["O", 0.5839, 0.877, 0.0938], ["Zn", 0.508, 0.7873, 0.4433], ["Zn", 0.9029, 0.2052, 0.6523], ["Zn", 0.3937, 0.2223, 0.8476], ["O", 0.8232, 0.0824, 0.7255], ["O", 0.5986, 0.312, 0.2033], ["Zn", 0.3082, 0.3608, 0.2018], ["Zn", 0.9252, 0.0254, 0.4362], ["O", 0.5745, 0.2719, 0.4373], ["O", 0.7643, 0.931, 0.9521], ["O", 0.5795, 0.7368, 0.312], ["O", 0.7701, 0.021, 0.4721], ["O", 0.8139, 0.6857, 0.3621], ["O", 0.9443, 0.6145, 0.5375], ["O", 0.1291, 0.4712, 0.732], ["O", 0.6165, 0.0415, 0.6545], ["O", 0.5137, 0.2292, 0.7152], ["Ti", 0.5188, 0.2181, 0.3037], ["Ti", 0.668, 0.6221, 0.3828], ["O", 0.7784, 0.252, 0.0428], ["O", 0.2724, 0.5872, 0.9169], ["Zn", 0.5473, 0.7297, 0.1488], ["O", 0.5956, 0.0906, 0.0689], ["Ti", 0.0755, 0.2665, 0.4596], ["O", 0.9255, 0.3521, 0.722], ["Ti", 0.3176, 0.6017, 0.0641], ["Ti", 0.8707, 0.3662, 0.0621], ["Zn", 0.9195, 0.7105, 0.2242], ["Ti", 0.6619, 0.1709, 0.7207], ["O", 0.8381, 0.7031, 0.0795], ["O", 0.7137, 0.7008, 0.8674], ["O", 0.7737, 0.4728, 0.432], ["O", 0.6287, 0.634, 0.5303], ["O", 0.2801, 0.0364, 0.418], ["Ti", 0.9266, 0.5308, 0.4128], ["Zn", 0.8626, 0.7578, 0.5074], ["O", 0.9967, 0.3988, 0.438], ["Zn", 0.4863, 0.966, 0.7013], ["Zn", 0.2741, 0.687, 0.5798], ["Zn", 0.7143, 0.1677, 0.4564]]}, "structure_after_r2scan": {"lattice_angstrom": [[12.202, -0.039, 0.044], [-0.039, 11.633, 0.134], [0.044, 0.134, 11.716]], "sites_fractional": [["Ti", 0.1174, 0.3599, 0.0511], ["O", 0.227, 0.8535, 0.9514], ["Ti", 0.2554, 0.4422, 0.4769], ["O", 0.1071, 0.2026, 0.7709], ["O", 0.6312, 0.5975, 0.0914], ["O", 0.1913, 0.3691, 0.9068], ["O", 0.509, 0.8995, 0.8683], ["Zn", 0.7523, 0.9597, 0.62], ["O", 0.7304, 0.26, 0.6011], ["Ti", 0.3274, 0.9632, 0.5421], ["O", 0.0064, 0.5909, 0.2952], ["Zn", 0.1766, 0.8298, 0.1084], ["O", 0.5717, 0.0727, 0.322], ["O", 0.9902, 0.9222, 0.9124], ["Zn", 0.5162, 0.6881, 0.8841], ["O", 0.765, 0.5433, 0.6959], ["O", 0.6831, 0.3154, 0.8295], ["O", 0.9899, 0.3608, 0.9455], ["O", 0.4356, 0.7058, 0.0295], ["O", 0.3819, 0.3787, 0.7977], ["O", 0.3923, 0.4826, 0.1279], ["O", 0.5365, 0.6907, 0.7141], ["O", 0.7923, 0.254, 0.3338], ["O", 0.1119, 0.9675, 0.7081], ["O", 0.4637, 0.9006, 0.5388], ["Ti", 0.063, 0.3406, 0.8018], ["Zn", 0.2389, 0.105, 0.0461], ["O", 0.2116, 0.2514, 0.1103], ["Ti", 0.0865, 0.857, 0.6114], ["Ti", 0.6407, 0.2155, 0.9842], ["Zn", 0.6085, 0.9768, 0.2116], ["Zn", 0.0448, 0.9859, 0.2088], ["Zn", 0.8833, 0.0021, 0.8377], ["O", 0.4176, 0.6641, 0.4898], ["Zn", 0.7154, 0.4299, 0.5825], ["O", 0.1971, 0.0027, 0.169], ["Zn", 0.2122, 0.0876, 0.7603], ["Zn", 0.111, 0.8472, 0.844], ["O", 0.5645, 0.4504, 0.6561], ["O", 0.1031, 0.1975, 0.3278], ["O", 0.5513, 0.5218, 0.8861], ["Ti", 0.6301, 0.9617, 0.9652], ["Ti", 0.4673, 0.5777, 0.61], ["O", 0.2415, 0.444, 0.324], ["Zn", 0.3605, 0.9184, 0.9128], ["O", 0.0745, 0.737, 0.7122], ["O", 0.9246, 0.049, 0.2727], ["O", 0.3411, 0.0228, 0.6863], ["Zn", 0.4897, 0.3143, 0.5724], ["O", 0.816, 0.4922, 0.9547], ["Ti", 0.6919, 0.6773, 0.7038], ["O", 0.9822, 0.1512, 0.5282], ["O", 0.6075, 0.5066, 0.3085], ["O", 0.8067, 0.4475, 0.1862], ["Ti", 0.5422, 0.3941, 0.8185], ["Ti", 0.2687, 0.4827, 0.8115], ["Zn", 0.8101, 0.422, 0.805], ["Zn", 0.154, 0.5669, 0.2512], ["Zn", 0.242, 0.1211, 0.2913], ["Ti", 0.7204, 0.3837, 0.2925], ["O", 0.6398, 0.1039, 0.8722], ["O", 0.5107, 0.2863, 0.9554], ["Zn", 0.904, 0.8486, 0.0251], ["Zn", 0.9366, 0.2111, 0.2622], ["Ti", 0.7448, 0.624, 0.997], ["O", 0.0175, 0.8318, 0.1535], ["O", 0.1777, 0.5709, 0.5122], ["O", 0.2425, 0.6916, 0.172], ["O", 0.1962, 0.3076, 0.5332], ["O", 0.3388, 0.5876, 0.6943], ["O", 0.9873, 0.3217, 0.1506], ["O", 0.9761, 0.8773, 0.5078], ["O", 0.2256, 0.8386, 0.5448], ["O", 0.1654, 0.4917, 0.1014], ["O", 0.397, 0.4392, 0.525], ["O", 0.7722, 0.7961, 0.6397], ["O", 0.3122, 0.0894, 0.9059], ["O", 0.3761, 0.2207, 0.2677], ["Zn", 0.5447, 0.4699, 0.1532], ["Zn", 0.0659, 0.5848, 0.6378], ["O", 0.602, 0.8717, 0.0976], ["Zn", 0.5178, 0.787, 0.4471], ["Zn", 0.8909, 0.2126, 0.6444], ["Zn", 0.3988, 0.2156, 0.8487], ["O", 0.8167, 0.0856, 0.7258], ["O", 0.6013, 0.3131, 0.1974], ["Zn", 0.3079, 0.3577, 0.2004], ["Zn", 0.9191, 0.022, 0.4358], ["O", 0.5677, 0.2704, 0.4348], ["O", 0.7711, 0.9329, 0.95], ["O", 0.5872, 0.7446, 0.3101], ["O", 0.7671, 0.0166, 0.47], ["O", 0.8172, 0.6913, 0.3609], ["O", 0.944, 0.6069, 0.5399], ["O", 0.1347, 0.4701, 0.7289], ["O", 0.6153, 0.0359, 0.6577], ["O", 0.5126, 0.227, 0.7148], ["Ti", 0.5206, 0.215, 0.2993], ["Ti", 0.6743, 0.6274, 0.3794], ["O", 0.7816, 0.256, 0.0365], ["O", 0.2751, 0.5901, 0.9177], ["Zn", 0.546, 0.7261, 0.1503], ["O", 0.6084, 0.0869, 0.073], ["Ti", 0.073, 0.2576, 0.4614], ["O", 0.928, 0.3495, 0.7254], ["Ti", 0.3192, 0.6075, 0.0657], ["Ti", 0.8717, 0.3722, 0.0585], ["Zn", 0.9215, 0.7125, 0.225], ["Ti", 0.6571, 0.1703, 0.7201], ["O", 0.8395, 0.708, 0.0797], ["O", 0.6995, 0.7025, 0.866], ["O", 0.7727, 0.4747, 0.4277], ["O", 0.6316, 0.6425, 0.5268], ["O", 0.2877, 0.0541, 0.4327], ["Ti", 0.9255, 0.5255, 0.4134], ["Zn", 0.8669, 0.7549, 0.5098], ["O", 0.9913, 0.3891, 0.4366], ["Zn", 0.4918, 0.9493, 0.7044], ["Zn", 0.2773, 0.6857, 0.562], ["Zn", 0.7057, 0.1629, 0.4508]]}, "run_times": ["r²SCAN and HSE06 on the channel's crystal in our DFT code (8 atoms): 8 s on 16 vCPUs (Intel Xeon).", "melt, quench and vibrations of the glass with PET-MAD, 6 runs (120 atoms): 2,623 to 2,769 s each on 4 vCPUs (AMD EPYC).", "r²SCAN relaxation of the glass in our DFT code, 6 runs (120 atoms): 228 to 1,535 s each on 16 vCPUs (AMD EPYC, Intel Xeon).", "levels of the glass in our DFT code, once with HSE06 and twice with dielectric-dependent PBE0, 6 runs (120 atoms): 412 to 1,030 s each on 16 vCPUs (AMD EPYC, Intel Xeon).", "melt and quench of the insulator on the channel with PET-MAD, 10 runs (288 atoms): 1,038 to 1,662 s each on 16 vCPUs (AMD EPYC).", "r²SCAN relaxation of the stack in our DFT code, 10 runs (384 atoms): 211 to 889 s each on 16 vCPUs (AMD EPYC, Intel Xeon)."]}